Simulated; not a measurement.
{"series": "Wet etching by water, with 1 further water molecule: Si–OSiH₃, with F or OSiH₃ on the centre", "what_changes": "the number of OSiH₃ groups on the centre", "about": "These values are gathered from the members' own records, and the series may have further members that aren't given here. A pair of members is compared in the methods that have both. The methods disagree on it if two put it in opposite orders, each by more than any stated margin, and it's otherwise too close to tell if one is within that margin. Signs are counted likewise. A percentage is null where the mean size is within the margin. Agreement between methods doesn't show that they're right.", "quantities": [{"quantity": "the free-energy barrier at 25 °C, in kJ/mol, as the largest rise from the separate reactants, their complex or an intermediate", "methods_and_checks": ["Each cluster is a free molecule, whose name gives the bond that breaks after a dash, or as atoms 1 and 2 of its SMILES, and one step's rate isn't a film's etch rate. The functionals' values are def2-TZVPD single points by PySCF 2.15.1, in SMD water unless another continuum is named, on B3LYP-D4's structures, which a learned potential proposed, and with B3LYP-D4's vibrations. Any CCSD(T) is Psi4 1.11's DLPNO, with MP2's correction to the basis limit and ωB97M-V's solvation. The separate reactants are the cluster alone, and the etchant with its waters, each at 1 mol/L but for water, which is pure. Every method's barrier is along the path whose top is the lowest found by ωB97M-V, though it may start from a minimum beside that path, and every method's highest free energy is on that same path, which needn't be the lowest by the other methods. These calculations missed their check against measurements. ωB97M-V's barriers are 13 kJ/mol (17%) off on average for molecules in water, and order 49 of 53 clearly different pairs rightly, but its differences are about as far off as the measured ones are large. Against films' etch rates it's 27 kJ/mol (30%) off for Si, Ge and their compounds, and 44 (54%) too low for metals' oxides. It orders only 24 of 35 clear pairs of films rightly, and wrongly makes nitride faster than silica in dilute HF, and Ge slower than Si in H₂O₂."], "members": [{"member": "SiF₃–OSiH₃", "note": "Associative.", "ωB97M-V": 53.3, "PBE0-D3(BJ)": 52.2, "r²SCAN-D4": 43.6, "LC-ωPBE-D3(BJ)": 52.3, "CCSD(T)": 66.1, "ωB97M-V in C-PCM": 62.1}, {"member": "Si(OSiH₃)F₂–OSiH₃", "note": "Associative.", "ωB97M-V": 71.4, "PBE0-D3(BJ)": 70.8, "r²SCAN-D4": 60.3, "LC-ωPBE-D3(BJ)": 71.4, "CCSD(T)": 84.6, "ωB97M-V in C-PCM": 78.2}], "agreement": {"margin": 4.0, "all methods": {"on_each_member's_sign": {"agree": 2, "disagree": 0}, "on_each_pair's_order": {"agree": 1, "disagree": 0}}, "PBE0-D3(BJ) against ωB97M-V": {"on_each_member's_sign": {"agree": 2, "disagree": 0}, "on_each_pair's_order": {"agree": 1, "disagree": 0}, "mean_difference": -0.85, "mean_absolute_difference_as_percent_of_the_mean_size": 1.4, "mean_absolute_difference_in_changes_between_members_as_percent_of_their_mean_size": 2.8}, "r²SCAN-D4 against ωB97M-V": {"on_each_member's_sign": {"agree": 2, "disagree": 0}, "on_each_pair's_order": {"agree": 1, "disagree": 0}, "mean_difference": -10.4, "mean_absolute_difference_as_percent_of_the_mean_size": 16.7, "mean_absolute_difference_in_changes_between_members_as_percent_of_their_mean_size": 7.7}, "LC-ωPBE-D3(BJ) against ωB97M-V": {"on_each_member's_sign": {"agree": 2, "disagree": 0}, "on_each_pair's_order": {"agree": 1, "disagree": 0}, "mean_difference": -0.5, "mean_absolute_difference_as_percent_of_the_mean_size": 0.8, "mean_absolute_difference_in_changes_between_members_as_percent_of_their_mean_size": 5.5}, "CCSD(T) against ωB97M-V": {"on_each_member's_sign": {"agree": 2, "disagree": 0}, "on_each_pair's_order": {"agree": 1, "disagree": 0}, "mean_difference": 13.0, "mean_absolute_difference_as_percent_of_the_mean_size": 20.9, "mean_absolute_difference_in_changes_between_members_as_percent_of_their_mean_size": 2.2}, "ωB97M-V in C-PCM against ωB97M-V": {"on_each_member's_sign": {"agree": 2, "disagree": 0}, "on_each_pair's_order": {"agree": 1, "disagree": 0}, "mean_difference": 7.8, "mean_absolute_difference_as_percent_of_the_mean_size": 12.5, "mean_absolute_difference_in_changes_between_members_as_percent_of_their_mean_size": 11.0}}}, {"quantity": "the path's highest free energy above the separate reactants at 25 °C, in kJ/mol", "methods_and_checks": ["Each cluster is a free molecule, whose name gives the bond that breaks after a dash, or as atoms 1 and 2 of its SMILES, and one step's rate isn't a film's etch rate. The functionals' values are def2-TZVPD single points by PySCF 2.15.1, in SMD water unless another continuum is named, on B3LYP-D4's structures, which a learned potential proposed, and with B3LYP-D4's vibrations. Any CCSD(T) is Psi4 1.11's DLPNO, with MP2's correction to the basis limit and ωB97M-V's solvation. The separate reactants are the cluster alone, and the etchant with its waters, each at 1 mol/L but for water, which is pure. Every method's barrier is along the path whose top is the lowest found by ωB97M-V, though it may start from a minimum beside that path, and every method's highest free energy is on that same path, which needn't be the lowest by the other methods. These calculations missed their check against measurements. ωB97M-V's barriers are 13 kJ/mol (17%) off on average for molecules in water, and order 49 of 53 clearly different pairs rightly, but its differences are about as far off as the measured ones are large. Against films' etch rates it's 27 kJ/mol (30%) off for Si, Ge and their compounds, and 44 (54%) too low for metals' oxides. It orders only 24 of 35 clear pairs of films rightly, and wrongly makes nitride faster than silica in dilute HF, and Ge slower than Si in H₂O₂."], "members": [{"member": "SiF₃–OSiH₃", "ωB97M-V": 53.3, "PBE0-D3(BJ)": 52.2, "r²SCAN-D4": 43.6, "LC-ωPBE-D3(BJ)": 52.3, "CCSD(T)": 66.1, "ωB97M-V in C-PCM": 62.1}, {"member": "Si(OSiH₃)F₂–OSiH₃", "ωB97M-V": 71.4, "PBE0-D3(BJ)": 70.8, "r²SCAN-D4": 60.3, "LC-ωPBE-D3(BJ)": 71.4, "CCSD(T)": 84.6, "ωB97M-V in C-PCM": 78.2}], "agreement": {"margin": 4.0, "all methods": {"on_each_member's_sign": {"agree": 2, "disagree": 0}, "on_each_pair's_order": {"agree": 1, "disagree": 0}}, "PBE0-D3(BJ) against ωB97M-V": {"on_each_member's_sign": {"agree": 2, "disagree": 0}, "on_each_pair's_order": {"agree": 1, "disagree": 0}, "mean_difference": -0.85, "mean_absolute_difference_as_percent_of_the_mean_size": 1.4, "mean_absolute_difference_in_changes_between_members_as_percent_of_their_mean_size": 2.8}, "r²SCAN-D4 against ωB97M-V": {"on_each_member's_sign": {"agree": 2, "disagree": 0}, "on_each_pair's_order": {"agree": 1, "disagree": 0}, "mean_difference": -10.4, "mean_absolute_difference_as_percent_of_the_mean_size": 16.7, "mean_absolute_difference_in_changes_between_members_as_percent_of_their_mean_size": 7.7}, "LC-ωPBE-D3(BJ) against ωB97M-V": {"on_each_member's_sign": {"agree": 2, "disagree": 0}, "on_each_pair's_order": {"agree": 1, "disagree": 0}, "mean_difference": -0.5, "mean_absolute_difference_as_percent_of_the_mean_size": 0.8, "mean_absolute_difference_in_changes_between_members_as_percent_of_their_mean_size": 5.5}, "CCSD(T) against ωB97M-V": {"on_each_member's_sign": {"agree": 2, "disagree": 0}, "on_each_pair's_order": {"agree": 1, "disagree": 0}, "mean_difference": 13.0, "mean_absolute_difference_as_percent_of_the_mean_size": 20.9, "mean_absolute_difference_in_changes_between_members_as_percent_of_their_mean_size": 2.2}, "ωB97M-V in C-PCM against ωB97M-V": {"on_each_member's_sign": {"agree": 2, "disagree": 0}, "on_each_pair's_order": {"agree": 1, "disagree": 0}, "mean_difference": 7.8, "mean_absolute_difference_as_percent_of_the_mean_size": 12.5, "mean_absolute_difference_in_changes_between_members_as_percent_of_their_mean_size": 11.0}}}, {"quantity": "the free energy of the whole reaction with the neutral reagent, between separate molecules with no explicit water at 25 °C, in kJ/mol", "methods_and_checks": ["Each cluster is a free molecule, whose name gives the bond that breaks after a dash, or as atoms 1 and 2 of its SMILES, and one step's rate isn't a film's etch rate. The functionals' values are def2-TZVPD single points by PySCF 2.15.1, in SMD water unless another continuum is named, on B3LYP-D4's structures, which a learned potential proposed, and with B3LYP-D4's vibrations. Any CCSD(T) is Psi4 1.11's DLPNO, with MP2's correction to the basis limit and ωB97M-V's solvation. The separate reactants are the cluster alone, and the etchant with its waters, each at 1 mol/L but for water, which is pure.", "Against eight measured equilibria, ωB97M-V's net reactions are 28 kJ/mol (109%) too favourable for the four in which HF replaces a borate's OH, and 6 (47%) off on average for the rest."], "members": [{"member": "SiF₃–OSiH₃", "ωB97M-V": 1.5, "PBE0-D3(BJ)": 1.7, "r²SCAN-D4": 0.1, "LC-ωPBE-D3(BJ)": 3.7, "CCSD(T)": 4.0, "ωB97M-V in C-PCM": 2.2}, {"member": "Si(OSiH₃)F₂–OSiH₃", "ωB97M-V": 6.5, "PBE0-D3(BJ)": 7.6, "r²SCAN-D4": 5.5, "LC-ωPBE-D3(BJ)": 9.4, "CCSD(T)": 9.1, "ωB97M-V in C-PCM": 7.0}], "agreement": {"margin": 4.0, "all methods": {"on_each_member's_sign": {"agree": 1, "disagree": 0, "too_close_to_tell": 1}, "on_each_pair's_order": {"agree": 1, "disagree": 0}}, "PBE0-D3(BJ) against ωB97M-V": {"on_each_member's_sign": {"agree": 1, "disagree": 0, "too_close_to_tell": 1}, "on_each_pair's_order": {"agree": 1, "disagree": 0}, "mean_difference": 0.65, "mean_absolute_difference_as_percent_of_the_mean_size": null, "mean_absolute_difference_in_changes_between_members_as_percent_of_their_mean_size": 18.0}, "r²SCAN-D4 against ωB97M-V": {"on_each_member's_sign": {"agree": 1, "disagree": 0, "too_close_to_tell": 1}, "on_each_pair's_order": {"agree": 1, "disagree": 0}, "mean_difference": -1.2, "mean_absolute_difference_as_percent_of_the_mean_size": null, "mean_absolute_difference_in_changes_between_members_as_percent_of_their_mean_size": 8.0}, "LC-ωPBE-D3(BJ) against ωB97M-V": {"on_each_member's_sign": {"agree": 1, "disagree": 0, "too_close_to_tell": 1}, "on_each_pair's_order": {"agree": 1, "disagree": 0}, "mean_difference": 2.55, "mean_absolute_difference_as_percent_of_the_mean_size": null, "mean_absolute_difference_in_changes_between_members_as_percent_of_their_mean_size": 14.0}, "CCSD(T) against ωB97M-V": {"on_each_member's_sign": {"agree": 1, "disagree": 0, "too_close_to_tell": 1}, "on_each_pair's_order": {"agree": 1, "disagree": 0}, "mean_difference": 2.55, "mean_absolute_difference_as_percent_of_the_mean_size": null, "mean_absolute_difference_in_changes_between_members_as_percent_of_their_mean_size": 2.0}, "ωB97M-V in C-PCM against ωB97M-V": {"on_each_member's_sign": {"agree": 1, "disagree": 0, "too_close_to_tell": 1}, "on_each_pair's_order": {"agree": 1, "disagree": 0}, "mean_difference": 0.6, "mean_absolute_difference_as_percent_of_the_mean_size": null, "mean_absolute_difference_in_changes_between_members_as_percent_of_their_mean_size": 4.0}}}]}